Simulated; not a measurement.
{"formula": "Na6CdI8", "space_group": "Fm-3m", "property": "spin–orbit splittings at the band edges", "method": {"name": "r²SCAN with spin–orbit coupling", "program": "dft", "known_error": "In our tests on 11 semiconductors with no atom heavier than tellurium, r²SCAN's split-off energies were typically 5% under the measured ones (in Carrier and Wei, arXiv:cond-mat/0403409), while its gaps are usually too narrow, and its spin splittings have had only one test against measurement (Sakano et al., arXiv:1205.3005)."}, "notes": ["The bands, and so the gap, were made self-consistent with spin–orbit coupling, with no atom moved.", "The crystal has an inversion, which with time reversal keeps every level twofold, so no band's spins are split.", "The remaining notes are on the crystal's structure and ground state.", "The gap of a halide in r²SCAN+rVV10 is typically 25 to 35% too narrow, by our tests.", "With spin–orbit coupling a gap in r²SCAN+rVV10 is usually too narrow, so it needn't be nearer the real one than the gap without."], "structure": {"cell": {"a": 12.705}, "sites": [["Na", "24d", 0, 0.25, 0.25], ["Cd", "4a", 0, 0, 0], ["I", "8c", 0.25, 0.25, 0.25], ["I", "24e", 0.2386, 0, 0]], "relaxed_in": "r²SCAN+rVV10", "starting_structure": "a calculated one, made by putting other elements into a structure from the Materials Project or the Crystallography Open Database and relaxing it with the learned potential PET-OMat"}, "values": {"r²SCAN_gap_without_the_coupling_eV": 2.99, "r²SCAN_gap_with_the_coupling_eV": 2.72, "valence_top_at": "Γ", "conduction_bottom_at": "Γ", "valence_spin_splitting_meV": 0, "valence_spin_splitting_coefficient_α_eV_Å": 0, "conduction_spin_splitting_meV": 0, "conduction_spin_splitting_coefficient_α_eV_Å": 0}, "ground_state": {"method": "r²SCAN+rVV10", "program": "dft", "energy_above_hull_meV_per_atom": 7, "magnetic_order": "none"}, "notes_on_the_results": {"notes": ["Without the coupling, neither edge is a threefold level that lies clear of the other bands, so no split-off energy is given."]}, "run_times": {"this_property": ["r²SCAN single point, 2 runs (15 atoms): 9 s (16 k-points) and 18 s (5×5×5 k-mesh) on 4 vCPUs (Intel Xeon).", "r²SCAN single point with band energies, 2 runs (15 atoms, 16 k-points): 12 s (bands at 2 k-points) and 33 s (bands at 22 k-points) on 4 vCPUs (Intel Xeon).", "r²SCAN+SOC single point with band energies (15 atoms, 16 k-points, with a search for the band edges over many further k-points): 6 s on 16 vCPUs (AMD EPYC).", "Together these used 6.4 vCPU-minutes."]}}